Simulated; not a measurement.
{"formula": "MnPtSnO6", "space_group": "P4_2nm", "property": "a calculation that gave no result", "of": {"calculation": "a switching path"}, "method": {"name": "a switching path, for the crystal as relaxed in r²SCAN+U (U = 1.7 eV on Mn)", "program": "The DFT code for the ground state"}, "notes": ["The remaining notes are on the crystal's structure and ground state.", "In our tests on oxides, the gap in r²SCAN with a U missed measured ones by 0.5 eV on average, and was about as often too wide as too narrow.", "r²SCAN+U can choose the wrong magnetic order, or give one to a crystal that really has none."], "structure": {"cell": {"a": 4.567, "c": 9.283}, "sites": [["Mn", "2a", 0, 0, 0], ["Pt", "2a", 0, 0, 0.3345], ["Sn", "2a", 0, 0, 0.6676], ["O", "4c", 0.1839, 0.1839, 0.1597], ["O", "4c", 0.1915, 0.1915, 0.8413], ["O", "4c", 0.202, 0.202, 0.4993]], "relaxed_in": "r²SCAN+U (U = 1.7 eV on Mn)", "starting_structure": "a calculated one from the Alexandria database"}, "ground_state": {"method": "r²SCAN+U", "program": "dft", "energy_above_hull_meV_per_atom": 44, "magnetic_order": "antiferromagnetic"}, "notes_on_the_results": {"notes": ["The polarisation would be the change from a reference, a non-polar structure halfway to the reversed crystal, and each one that DFT was given couldn't be relaxed, or changed too far as it relaxed. The search found only far references, which take a large shear, or a shift of over 1.2 Å for some atom or 0.56 Å as a root mean square. A real crystal may well not switch by so long a route."]}, "run_times": {"this_calculation": ["r²SCAN+U relaxation, 3 runs (36 atoms, spin-polarised): from 80 s (210 k-points, 2 steps) to 4.3 min (60 k-points, 24 steps) on 16 vCPUs, summing to 7.3 min."]}}